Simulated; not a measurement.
{"formula": "Sb2Se3", "space_group": "Pnma", "property": "phonon-limited carrier mobility", "of": {"carriers": "holes"}, "method": {"name": "Iterated Boltzmann equation with all phonons and electron–phonon matrix elements in PBEsol at the structure given, dipoles and quadrupoles included, on bands that our own script fitted to HSE06's, with spin–orbit coupling in the bands but not in the permittivities", "program": "ABINIT 10.8.3, and our DFT code for HSE06's bands", "known_error": "It leaves out defects, dopants, polarons and two-phonon scattering, and our tests, in which ten mobilities came out 0.7 to 3.2 times those measured, had no crystal of separate atoms, molecules or chains."}, "notes": ["The conductivity mass is the harmonic mean over three axes.", "Values without an axis are means over directions.", "The acoustic phonons' share is that of the resistivity's mean over directions, on the coarser mesh of wavevectors.", "The remaining notes are on the crystal's structure and ground state.", "Without spin–orbit coupling, a narrow gap in r²SCAN+rVV10 of a compound of Sb, Te, Hg or Tl can be too wide as well as too narrow."], "values": {"drift_mobility_300K_cm2_per_V_s": 15, "drift_mobility_by_axis_300K_cm2_per_V_s": {"a": 2.6, "b": 17, "c": 25}, "weighted_mobility_300K_cm2_per_V_s": 62, "diffusion_coefficient_300K_cm2_per_s": 0.39, "momentum_relaxation_time_300K_fs": 7.9, "acoustic_branches_share_of_resistance_to_nearest_5_percent": 5, "conductivity_mass_300K_in_electron_masses": 0.93, "conductivity_mass_by_axis_300K_in_electron_masses": {"a": 5.4, "b": 0.87, "c": 0.53}, "density_of_states_mass_of_all_valleys_300K_in_electron_masses": 2.6, "effective_density_of_states_300K_1e19_per_cm3": 10, "modelled_seebeck_coefficient_at_1e18_per_cm3_300K_microvolt_per_K": 590, "modelled_highest_power_factor_300K_microwatt_per_cm_K2": 9.6, "electronic_permittivity": 15.0, "static_permittivity": 71.7, "highest_phonon_energy_meV": 28}, "structure": {"cell": {"a": 12.011, "b": 3.989, "c": 11.603}, "sites": [["Sb", "4c", 0.0302, 0.25, 0.1709], ["Sb", "4c", 0.3552, 0.25, 0.9615], ["Se", "4c", 0.0531, 0.25, 0.6287], ["Se", "4c", 0.2104, 0.25, 0.306], ["Se", "4c", 0.3721, 0.25, 0.5542]], "relaxed_in": "r²SCAN+rVV10", "starting_structure": "a measured one from the Crystallography Open Database"}, "ground_state": {"method": "r²SCAN+rVV10", "program": "our DFT code", "energy_above_hull_meV_per_atom": 0, "magnetic_order": "none"}, "notes_on_the_results": {"notes": ["The holes lie in four valleys near k = (0.33, 0, 0.17) in the cell's reciprocal vectors. The band's next maximum is 0.31 eV further from the gap, in two valleys near k = (0, 0.41, 0) in the cell's reciprocal vectors. The valleys' places and number are PBEsol's. The band nearest the gap holds 85% of the holes, and the next bands hold the rest.", "The permittivities are PBEsol's, with its gap widened by 0.58 eV, as much as HSE06 widens it between PBEsol's edges. With so large a part from the lattice, this calculation tends to overstate the static permittivity, sometimes twofold or more. 1/ε∞ − 1/ε₀, together with the polar phonons' energy, sets how strongly those of long wavelength scatter. The polar phonons that scatter most may lie below the highest. At shorter wavelengths the scattering keeps more of PBEsol's own screening.", "The Seebeck coefficient and the power factor are from a model with these carriers alone, in which the conductivity is a power of the energy, fitted to the Boltzmann equation's solution. The power factor is the highest within the doping that the model covers, at about 2 × 10²⁰ per cm³. The model leaves out scattering by dopants, screening by their carriers, and phonon drag. In our tests on 19 samples of seven crystals, within the doping that it covers, the model gave 0.3 to 1.4 times the measured Seebeck coefficients, and typically 0.8 times. It gave 1.2 to 6 times four measured power factors.", "With PBEsol's own bands (conductivity mass 0.83 mₑ) and electronic permittivity (18.3), the mobility would be about 1.3 times as high. With a third as many wavevectors for the carriers, the mobility changes by under 2%. That is for the mean. The coarser mesh gives 2.6 along a, 18 along b and 24 along c."]}, "run_times": {"this_property": ["ABINIT, PBEsol search for band valleys with its ground state (20 atoms, bands with spin–orbit coupling): 66 min on 32 vCPUs (AMD EPYC).", "ABINIT, PBEsol DFPT electron–phonon coupling with its ground state and iterative Boltzmann mobilities (20 atoms, 16-point q-mesh, k-meshes up to 6×46×16 near the band edge, bands with spin–orbit coupling): 8.2 h on 60 vCPUs (Intel Xeon)."]}}